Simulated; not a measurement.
{"formula": "Mg2WPd9", "space_group": "P4/mmm", "property": "relaxed structure and formation energy", "method": {"name": "r²SCAN", "program": "dft", "known_error": "On alloys and other crystals with few anions or none in our tests, it missed measured formation enthalpies by 0.05 eV per atom and volumes by 1.5% on average. Its competing phases and elements may have used any of our builds. Put on one zero, their energies agreed within 0.13 meV per atom in nine of ten, but about one magnetic run in fifty ended in another state."}, "notes": ["A learned potential took the relaxation's first steps, and DFT finished it. No distortion of lower symmetry was looked for, except any that an order of spins or orbitals brings, so the crystal may be unstable against one.", "The values with spin–orbit coupling rest on a further run, with no atom moved. All the others leave it out.", "The hull is built from a list of measured and predicted phases of these elements, in the same method. Most of those were relaxed by a learned potential and then loosely by DFT, which in a few left the potential's cell as it was.", "In our tests the cohesive energies of 22 transition metals missed by 0.4 eV per atom on average, and a compound carries its elements' errors in proportion.", "The states at the Fermi level are averaged over about 0.1 eV.", "A label such as Pd1 counts that element's sites, in the structure's order.", "The formation energy is relative to hcp Mg, bcc W and fcc Pd (ferromagnetic in r²SCAN, unlike the real metal; the moments lower that metal by about 10 meV per Pd atom).", "Our list of phases has no other structure of this formula, so none was compared."], "values": {"formation_energy_eV_per_atom": -0.345, "energy_above_hull_meV_per_atom": 14, "cohesive_energy_eV_per_atom": 4.37, "band_gap_eV": 0.0, "states_at_fermi_level_per_eV_per_atom": 0.5, "unenhanced_sommerfeld_coefficient_mJ_per_K2_per_mol_of_atoms": 1.19, "density_g_per_cm3": 10.91, "volume_Å3_per_atom": 15.09, "magnetic_order": "none", "formation_energy_with_spin_orbit_eV_per_atom": -0.34, "band_gap_with_spin_orbit_eV": 0.0, "states_at_fermi_level_with_spin_orbit_per_eV_per_atom": 0.52, "dimensions_of_bonding": 3, "is_polar": false, "nearest_neighbours_Å": {"Pd–Pd": 2.71, "W–Pd": 2.71, "Mg–Pd": 2.75}, "neighbours": {"Mg": "12 Pd (4 at 2.75, 4 at 2.76 and 4 at 2.89 Å) [cuboctahedron]", "W": "12 Pd (8 at 2.71 and 4 at 2.76 Å) [cuboctahedron]", "Pd1": "8 Pd at 2.71 Å and 4 W at 2.76 Å [cuboctahedron]", "Pd2": "4 Mg at 2.75 Å and 8 Pd (4 at 2.76 and 4 at 2.82 Å) [cuboctahedron]", "Pd3": "4 Mg at 2.76 Å and 8 Pd (4 at 2.81 and 4 at 2.82 Å) [cuboctahedron]", "Pd4": "2 W at 2.71 Å, 8 Pd (2 at 2.71, 4 at 2.76 and 2 at 2.81 Å) and 2 Mg at 2.89 Å [cuboctahedron]"}, "shortest_distances_of_other_pairs_Å": {"Mg–Mg": 3.86, "W–W": 3.91}, "lowest_mixture_of_other_formulas": [{"formula": "MgWPd6", "space_group": "P4/mmm", "share_of_atoms": 0.667, "formation_energy_eV_per_atom": -0.303, "structure_is_by_analogy": true}, {"formula": "MgPd3", "space_group": "I4/mmm", "share_of_atoms": 0.333, "formation_energy_eV_per_atom": -0.471, "structure_is_from": "the Materials Project"}], "energy_above_that_mixture_meV_per_atom": 14}, "structure": {"cell": {"a": 3.907, "c": 11.865}, "sites": [["Mg", "2g", 0, 0, 0.3372], ["W", "1a", 0, 0, 0], ["Pd", "1c", 0.5, 0.5, 0], ["Pd", "2e", 0, 0.5, 0.5], ["Pd", "2h", 0.5, 0.5, 0.3282], ["Pd", "4i", 0, 0.5, 0.1579]], "relaxed_in": "r²SCAN", "before_relaxation": {"source": "a calculated one from the Alexandria database", "space_group": "P4/mmm", "cell": {"a": 3.946, "c": 11.95}, "sites": [["Mg", "2g", 0, 0, 0.3369], ["W", "1a", 0, 0, 0], ["Pd", "1c", 0.5, 0.5, 0], ["Pd", "2e", 0, 0.5, 0.5], ["Pd", "2h", 0.5, 0.5, 0.3284], ["Pd", "4i", 0, 0.5, 0.1582]]}}, "notes_on_the_results": {"notes": ["The relaxed crystal is itself among the listed phases, one from Alexandria.", "No lower state came from starting with parallel or opposed spins."]}, "run_times": {"relaxation_and_ground_state": ["The learned potential PET-MAD, first guess at the structure, which DFT may not use (12 atoms): 17 s on 4 vCPUs (AMD EPYC).", "r²SCAN single point, 10 runs: from 7 s (12 atoms, 200 k-points, light settings) to 63 s (24 atoms, 98 k-points, spin-polarised, light settings) on 4 vCPUs, summing to 3.2 min.", "r²SCAN single point, 2 runs (24 atoms, spin-polarised, light settings): 6 s (100 k-points) and 14 s (128 k-points) on 16 vCPUs (AMD EPYC).", "r²SCAN relaxation (12 atoms, 196 k-points, 6 steps): 26 s on 4 vCPUs (Intel Xeon Platinum 8488C).", "r²SCAN single point with band energies (12 atoms, 256 k-points, bands at 126 k-points): 34 s on 4 vCPUs (Intel Xeon 6975P-C).", "r²SCAN single point with density of states (12 atoms, 128 k-points, 1,024-point k-mesh for the density of states): 16 s on 4 vCPUs (Intel Xeon 6975P-C).", "r²SCAN+SOC single point with density of states (12 atoms, 128 k-points, 1,024-point k-mesh for the density of states): 27 s on 16 vCPUs (AMD EPYC).", "Together these used 32 vCPU-minutes."]}}